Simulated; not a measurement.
{"formula": "Ba3NpTi2O9", "space_group": "P-3m1", "property": "effective masses", "method": {"name": "r²SCAN without spin–orbit coupling or phonons, as the bare bands' conductivity masses, averaged over each edge's carriers at 300 K", "program": "The DFT code and BoltzTraP2 26.3.1"}, "notes": ["A carrier's mass is the harmonic mean over directions.", "The distance to the next band is the least at one k-point, among the states within 0.1 eV of the edge.", "The masses are averaged over magnetic domains.", "The moments are held in their order, which a real crystal may have lost at 300 K. Another order, even of nearly the same energy, can halve or double a heavy mass.", "In reality an actinide's 5f bands are much changed by spin–orbit coupling and by correlation, which are left out, so the figures for any edge that is made of them are only a rough guide.", "The remaining notes are on the crystal's structure and ground state.", "A partly filled 5f shell has several states in r²SCAN, and a calculation can end in one that is up to 0.1 eV per atom above the lowest, with another gap and another ranking of the magnetic orders.", "The ground state's moments on neptunium are the spins alone, without the orbital moments that spin–orbit coupling brings. The real moments on neptunium, and their order, may be quite different, or they may vanish.", "r²SCAN puts the filled 5f levels of neptunium too high and the empty ones too low, so the real gap may be much wider than r²SCAN's, as it was by 1.5 to 2 eV in our tests of three dioxides.", "With spin–orbit coupling a gap in r²SCAN is usually too narrow, so it needn't be nearer the real one than the gap without.", "r²SCAN can choose the wrong magnetic order, or give one to a crystal that really has none."], "caution": "Some of these results are doubtful; see the notes after them.", "values": {"electron_mass_mₑ": 1.3, "electron_masses_by_direction_mₑ": {"in the ab plane": 1.2, "along c": 1.5}, "electron_density_of_states_mass_mₑ": 3.0, "effective_density_of_conduction_states_at_300_K_per_cm3": 1.3e+20, "distance_to_the_next_conduction_band_of_its_spin_eV": 0.0, "hole_mass_mₑ": 11, "hole_masses_by_direction_mₑ": {"in the ab plane": 8.9, "along c": 24}, "hole_density_of_states_mass_mₑ": 14, "effective_density_of_valence_states_at_300_K_per_cm3": 1.3e+21, "distance_to_the_next_valence_band_of_its_spin_eV": 0.0}, "structure": {"cell": {"a": 5.825, "c": 7.205}, "sites": [["Ba", "1a", 0, 0, 0], ["Ba", "2d", "1/3", "2/3", 0.3171], ["Np", "1b", 0, 0, 0.5], ["Ti", "2d", "1/3", "2/3", 0.8412], ["O", "3e", 0.5, 0, 0], ["O", "6i", 0.176, 0.824, 0.6826]], "relaxed_in": "r²SCAN", "starting_structure": "a calculated one from the Alexandria database"}, "ground_state": {"method": "r²SCAN", "program": "dft", "energy_above_hull_meV_per_atom": 19, "magnetic_order": "antiferromagnetic", "kind_of_order_is_decided_in_this_method": false}, "notes_on_the_results": {"notes": ["The gap of these bands, 0.99 eV, is well under HSE06's, 2.49, so their edges may be other states than the real ones, or have other shapes.", "The magnetic cell is twice as large as the crystal's primitive cell. That folds the bands, so the next band can be the same one, brought from another wavevector.", "The remaining notes are on the crystal's structure and ground state.", "The magnetic order is undecided, since the states that were compared may fill their orbitals differently."], "on_the_method": {"known_error": "We have no test on magnets or on bands as narrow as its holes', whose masses depend strongly on the functional, and whose real carriers often hop as small polarons."}}, "run_times": {"this_property": ["r²SCAN single point with band energies, 7 runs (30 atoms, 108 k-points, spin-polarised): from 6.5 min (bands at 320 k-points) to 13 min (bands at 263 k-points) on 16 vCPUs, summing to 71 min.", "BoltzTraP2, band interpolation and Boltzmann transport (30 atoms, 16 bands, 667 irreducible k-points): 25 s on 4 vCPUs (Intel Xeon).", "Together these used 19 vCPU-hours."]}}